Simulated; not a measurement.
{"formula": "Mg14ZnSn", "space_group": "P-6m2", "property": "electric field gradients and quadrupole couplings", "method": {"name": "r²SCAN", "program": "dft", "known_error": "In our tests on 74 crystals, 83 quadrupole couplings of various elements lay typically 10% from the measured ones, and within 25% four times in five, though small ones can be far off."}, "notes": ["The gradients are for atoms at rest. Vzz is the tensor's principal value of largest size. A coupling is the size of eQVzz/h, for the isotope's tabulated quadrupole moment Q (Stone, IAEA, INDC(NDS)-0833, 2021). A site's number counts its element's sites in the structure's order.", "Spin–orbit coupling is left out, which can move the gradients at and beside Sn. In our tests it moved some heavy elements' by next to nothing, and Bi's in Bi₂Se₃ by over half."], "caution": "Some of these results are doubtful; see the notes after them.", "values": {"sites": {"Mg1": {"Vzz_1e21_V_per_m2": 0.08, "asymmetry": 0.0, "isotope": "25Mg", "quadrupole_coupling_size_MHz": 0.366, "highest_NQR_line_MHz": 0.11}, "Mg2": {"Vzz_1e21_V_per_m2": 0.33, "asymmetry": 0.66, "isotope": "25Mg", "quadrupole_coupling_size_MHz": 1.58, "highest_NQR_line_MHz": 0.441}, "Mg3": {"Vzz_1e21_V_per_m2": 0.44, "asymmetry": 0.74, "isotope": "25Mg", "quadrupole_coupling_size_MHz": 2.12, "highest_NQR_line_MHz": 0.586}, "Mg4": {"Vzz_1e21_V_per_m2": 0.34, "asymmetry": 0.82, "isotope": "25Mg", "quadrupole_coupling_size_MHz": 1.64, "highest_NQR_line_MHz": 0.447}, "Zn": {"Vzz_1e21_V_per_m2": -0.32, "asymmetry": 0.0, "Vzz_axis": "along c", "isotope": "67Zn", "quadrupole_coupling_size_MHz": 0.952, "highest_NQR_line_MHz": 0.286}, "Sn": {"Vzz_1e21_V_per_m2": 3.89, "asymmetry": 0.0}}}, "structure": {"cell": {"a": 6.286, "c": 10.236}, "sites": [["Mg", "2g", 0, 0, 0.2502], ["Mg", "3j", 0.8345, 0.1655, 0], ["Mg", "3k", 0.8334, 0.1666, 0.5], ["Mg", "6n", 0.4989, 0.5011, 0.2439], ["Zn", "1c", "1/3", "2/3", 0], ["Sn", "1d", "1/3", "2/3", 0.5]], "relaxed_in": "r²SCAN", "starting_structure": "a calculated one from the Materials Project"}, "ground_state": {"method": "r²SCAN", "program": "dft", "energy_above_hull_meV_per_atom": 47, "magnetic_order": "none"}, "notes_on_the_results": {"notes": ["At Zn, a coarser mesh of k-points changes the gradient by 24%.", "At Mg1, Mg2, Mg3, Mg4 and Sn, a coarser mesh of k-points may change the gradient by up to a quarter, or by 0.04 × 10²¹ V/m² where it is small.", "Where the asymmetry is near 1, Vzz's sign and axis say little.", "The remaining notes are on the crystal's structure and ground state.", "Learned potentials relaxed some other structures of this formula and put them higher, and DFT didn't calculate them, so one may still be lower."]}, "run_times": {"this_property": ["r²SCAN single point with electric field gradients (16 atoms, 700 k-points): 15 s on 16 vCPUs (AMD EPYC).", "r²SCAN single point with electric field gradients (16 atoms, 320 k-points): 24 s on 4 vCPUs (AMD EPYC).", "Together these used 5.6 vCPU-minutes."]}}